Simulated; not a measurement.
{"formula": "Na3YPu2Se6", "space_group": "C2/m", "property": "electric field gradients and quadrupole couplings", "method": {"name": "r²SCAN+rVV10", "program": "dft", "known_error": "In our tests on 74 crystals, none a known magnet or with a U, 83 quadrupole couplings lay typically 10% from the measured ones, but small ones can be far off, and in four salts with nearly degenerate d orbitals Fe's Mössbauer splittings were mostly 1.6 to 3 times too large."}, "notes": ["The gradients are for atoms at rest. Vzz is the tensor's principal value of largest size. A coupling is the size of eQVzz/h, for the isotope's tabulated quadrupole moment Q (Stone, IAEA, INDC(NDS)-0833, 2021). A site's number counts its element's sites in the structure's order.", "Spin–orbit coupling is left out, which can move the gradients at and beside Pu. In our tests it moved some heavy elements' by next to nothing, and Bi's in Bi₂Se₃ by over half.", "The gradients are those of the magnetic state, whose order, uneven filling of the orbitals or slight distortion can give a site a gradient or an asymmetry that the structure's symmetry forbids. Where it makes a site's atoms differ, the largest is given. An NQR line leaves out the hyperfine field of that order, which would split it.", "The remaining notes are on the crystal's structure and ground state.", "A partly filled 5f shell has several states in r²SCAN, and a calculation can end in one that is up to 0.1 eV per atom above the lowest, with another gap and another ranking of the magnetic orders.", "r²SCAN puts the filled 5f levels of plutonium too high and the empty ones too low, so the real gap may be much wider than r²SCAN's.", "r²SCAN+rVV10 can choose the wrong magnetic order, or give one to a crystal that really has none."], "caution": "The crystal's structure or ground state is in some doubt; see the notes after the results.", "values": {"sites": {"Na1": {"Vzz_1e21_V_per_m2": 0.156, "asymmetry": 0.62, "Vzz_axis": "towards a neighbouring Se", "isotope": "23Na", "quadrupole_coupling_size_MHz": 0.393, "highest_NQR_line_MHz": 0.209}, "Na2": {"Vzz_1e21_V_per_m2": -0.11, "asymmetry": 0.3, "Vzz_axis": "at 17° to its shortest bond (to Se)", "isotope": "23Na", "quadrupole_coupling_size_MHz": 0.276, "highest_NQR_line_MHz": 0.14}, "Y": {"Vzz_1e21_V_per_m2": 0.86, "asymmetry": 0.21}, "Pu": {"Vzz_1e21_V_per_m2": null}, "Se1": {"Vzz_1e21_V_per_m2": 0.53, "asymmetry": 0.37}, "Se2": {"Vzz_1e21_V_per_m2": -1.88, "asymmetry": 0.62}}}, "structure": {"cell": {"a": 7.288, "b": 12.535, "c": 7.242, "beta": 109.51}, "sites": [["Na", "2a", 0, 0, 0], ["Na", "4g", 0, 0.3329, 0], ["Y", "2d", 0, 0.5, 0.5], ["Pu", "4h", 0, 0.1668, 0.5], ["Se", "4i", 0.2503, 0, 0.7347], ["Se", "8j", 0.2422, 0.3359, 0.7359]], "relaxed_in": "r²SCAN+rVV10", "starting_structure": "a calculated one from the Alexandria database"}, "ground_state": {"method": "r²SCAN+rVV10", "program": "dft", "energy_above_hull_meV_per_atom": 0, "magnetic_order": "ferromagnetic", "kind_of_order_is_decided_in_this_method": false}, "notes_on_the_results": {"notes": ["In 10²¹ V/m², Vzz comes out as +10.6 (asymmetry 0.31) at Pu. That isn't given as a value, since the f shell may be partly filled, and this calculation can't be relied on for which of its orbitals are filled.", "The remaining notes are on the crystal's structure and ground state.", "The ground state's moments on plutonium are the spins alone, without the orbital moments that spin–orbit coupling brings. The real moments on plutonium, and their order, may be quite different, or they may vanish.", "The magnetic order is undecided, since the lowest states are too close to rank with confidence.", "The gap depends on the order: in r²SCAN+rVV10 and on the same k-points, another state, with opposed spins and no net moment, has a gap that is 0.30 eV wider."]}, "run_times": {"this_property": ["r²SCAN+rVV10 single point with electric field gradients (12 atoms, 150 k-points, spin-polarised): 3.5 min on 16 vCPUs (Intel Xeon)."]}}